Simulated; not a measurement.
{"formula": "Na4NiCr3Se8", "space_group": "R-3m", "property": "plasma frequency and Fermi velocity", "method": {"name": "r²SCAN", "program": "The DFT code and BoltzTraP2 26.3.1", "known_error": "In our tests on 28 metals, its plasma frequencies missed the measured ones by 13% in the median and were mostly too high, most of all in the magnets Fe and FeSn, at 1.7 and 2.6 times the measured."}, "notes": ["BoltzTraP2 interpolated the bands from 515 irreducible k-points. The sums over the Fermi surface are at 300 K, without spin–orbit coupling. The plasma frequency is Drude's, unscreened. All electrons are taken to have one mean free path λ, which isn't calculated. Correlations that make electrons heavier are left out.", "These are the figures of the magnetic order that is given, and can change much with that order.", "The remaining notes are on the crystal's structure and ground state.", "Without a U, r²SCAN can turn an insulating sulfide or selenide with moments into a metal, as r²SCAN did GaV₄S₈ in our tests, though most such metals had no gap in HSE06 either.", "r²SCAN can give a metal moments that are too large, or that the real one lacks, and can choose the wrong order."], "caution": "Some of these results are doubtful; see the notes after them.", "values": {"plasma_frequency_eV": 0.89, "rms_fermi_velocity_1e5_m_per_s": 2.36, "resistivity_times_mean_free_path_1e-16_ohm_m2": 160, "lowest_plasma_frequency_eV": 0.46, "highest_plasma_frequency_eV": 1.04, "resistivity_times_mean_free_path_along_best_axis_1e-16_ohm_m2": 119, "resistivity_times_mean_free_path_along_worst_axis_1e-16_ohm_m2": 504, "spin_polarisation_of_current_percent": -99}, "structure": {"cell": {"a": 7.47, "c": 20.306}, "sites": [["Na", "3a", 0, 0, 0], ["Na", "9e", 0.5, 0, 0], ["Ni", "3b", 0, 0, 0.5], ["Cr", "9d", 0.5, 0, 0.5], ["Se", "6c", 0, 0, 0.2347], ["Se", "18h", 0.1647, 0.8353, 0.5661]], "relaxed_in": "r²SCAN", "starting_structure": "a calculated one from the Alexandria database"}, "ground_state": {"method": "r²SCAN", "program": "dft", "energy_above_hull_meV_per_atom": 21, "magnetic_order": "ferrimagnetic", "kind_of_order_is_decided_in_this_method": false}, "notes_on_the_results": {"notes": ["The plasma frequency is 1.04 eV in the ab plane and 0.46 along c, with a root mean square of 0.89.", "The resistivity times λ is 119 × 10⁻¹⁶ Ω m² in the ab plane and 504 along c, with a harmonic mean of 160.", "The mean plasma frequency is 0.05 eV for the majority spin and 0.88 eV for the minority spin, which add in squares. In these sums the two spins have 0.00 and 0.11 states per eV and atom. With one relaxation time, the current's spin polarisation is 99%, in favour of the minority spin.", "In this method it has few carriers, whose number rests on a slight overlap of the bands, so these figures are only rough.", "The remaining notes are on the crystal's structure and ground state.", "The magnetic order is undecided, since the lowest states are too close to rank with confidence."]}, "run_times": {"this_property": ["r²SCAN single point with band energies, 7 runs (16 atoms, 784 k-points, spin-polarised): from 52 s (bands at 85 k-points) to 3.6 min (bands at 320 k-points) on 16 vCPUs (Intel Xeon), summing to 15 min.", "BoltzTraP2, band interpolation and Boltzmann transport, 4 runs (16 atoms): from 3 s (6 bands, 32 irreducible k-points) to 5 s (7 bands, 515 irreducible k-points) on 4 vCPUs (Intel Xeon), summing to 14 s.", "Together these used 4.0 vCPU-hours."]}}